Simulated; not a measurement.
{"formula": "Y4Mo4O11", "space_group": "Pbam", "property": "surface energy and band edges", "of": {"face": "(1 0 0)", "termination": "2 O, with 2 O at 0.39 Å and 2 O at 0.84 Å beneath it as cut"}, "method": {"name": "r²SCAN+U (U = 2.7 eV on Mo) on a slab", "program": "dft"}, "notes": ["Those differ slightly, which adds to the error of any difference between the runs, and can by itself fail a check.", "The cut isn't flat, but goes round some atoms.", "The cut breaks 21.5 Y–O (2.26 to 2.72 Å) bonds per nm², for the two new faces together.", "In the slab, the orbitals that have a U started from the crystal's own filling. The free atoms were slightly shaken. The outer ions' other fillings weren't searched, and one may lie lower.", "The slab is bare and stoichiometric. A learned potential (PET-OMat) chose its cut and starting positions, from which r²SCAN+U relaxed it.", "The remaining notes are on the crystal's structure and ground state.", "The gap in r²SCAN+U may be too narrow, but a U on Mo or W can also open a gap in a crystal that is really a metal.", "r²SCAN+U can choose the wrong magnetic order, or give one to a crystal that really has none."], "caution": "Some of these results are doubtful; see the notes after them.", "structure": {"cell": {"a": 10.779, "b": 16.025, "c": 5.792}, "sites": [["Y", "4g", 0.0804, 0.0977, 0], ["Y", "4g", 0.1785, 0.7752, 0], ["Y", "4h", 0.1015, 0.2356, 0.5], ["Y", "4h", 0.1112, 0.9207, 0.5], ["Mo", "4g", 0.0995, 0.4276, 0], ["Mo", "4h", 0.0946, 0.4329, 0.5], ["Mo", "8i", 0.1374, 0.5879, 0.2528], ["O", "4e", 0, 0, 0.2524], ["O", "4g", 0.0469, 0.6589, 0], ["O", "4g", 0.2364, 0.5205, 0], ["O", "4h", 0.0407, 0.6579, 0.5], ["O", "4h", 0.2377, 0.5198, 0.5], ["O", "8i", 0.0349, 0.8269, 0.251], ["O", "8i", 0.1946, 0.3593, 0.2585], ["O", "8i", 0.2271, 0.1748, 0.2375]], "relaxed_in": "r²SCAN+U (U = 2.7 eV on Mo)", "starting_structure": "a measured one from the Crystallography Open Database", "slab": {"atoms": 76, "thickness_A": 10.8, "surface_cell": {"a": 5.79, "b": 16.02, "gamma": 90.0}}}, "values": {"surface_energy_J_per_m2": null, "ionisation_energy_eV": null, "electron_affinity_eV": null}, "ground_state": {"method": "r²SCAN+U", "program": "dft", "energy_above_hull_meV_per_atom": 107, "magnetic_order": "antiferromagnetic"}, "notes_on_the_results": {"notes": ["The slab, or the cell that it's set against, may not have kept the crystal's state of spins and orbitals, since the slab has under a quarter of that cell's gap. So its figures are unreliable, and none is given as a value.", "The remaining notes are on the crystal's structure and ground state.", "The lowest calculated mixture of competing phases rests on the fitted energy of Mo, with which that metal's compounds are usually off by 0.1 eV for each of its atoms, and seldom by over 0.3. Alloys and other metal-rich compounds of Mo are left out in r²SCAN+U, and one of them might lower the mixture.", "In its magnetic order, a distortion shifts atoms by up to 0.03 Å, which is averaged out in the structure that is given.", "A U works against bonds between atoms of Mo or W, and favours moments in their place. In this crystal, atoms of Mo or W have moments, and their polyhedra share edges or faces. Not all such neighbours really bond. But if these do, their moments, their couplings and the gap may be false, and a form with shorter bonds may be more stable. An oxide may also seem much more stable than it is: of 36 with such moments, the U lowered the energy above the hull in 28, and by over 100 meV per atom in 11."], "on_the_method": {"known_error": "None applies, since it gives no value."}}, "run_times": {"this_property": ["The learned potential PET-OMat, first guess at the structure, which DFT may not use (76 atoms): 14 s on 4 vCPUs (AMD EPYC).", "The learned potential PET-OMat, screening and relaxations of candidate slabs, 5 runs: from 9 s (at most 96 atoms) to 12 min (at most 200 atoms, 6 faces) on 16 vCPUs (AMD EPYC), summing to 24 min.", "r²SCAN+U relaxation in a fixed cell, 8 runs (spin-polarised): from 2.2 min (76 atoms, 16 k-points, 6 steps) to 45 min (152 atoms, 3 k-points, cell with vacuum, 16 steps) on 16 vCPUs, summing to 94 min.", "r²SCAN+U single point, 11 runs (spin-polarised): from 82 s (76 atoms, 6 k-points, cell with vacuum) to 15 min (152 atoms, 15 k-points, cell with vacuum) on 16 vCPUs (Intel Xeon), summing to 60 min.", "r²SCAN+U single point with band energies, 3 runs (spin-polarised): from 45 s (76 atoms, 6 k-points, bands at 1 k-point) to 33 min (152 atoms, 15 k-points, bands at 22 k-points, cell with vacuum) on 16 vCPUs (Intel Xeon), summing to 34 min.", "HSE06 single point with band energies (76 atoms, 6 k-points, bands at 2 k-points, spin-polarised): 4.8 min on 32 vCPUs (AMD EPYC).", "PBEsol+U single point, 2 runs (76 atoms, 4 k-points, spin-polarised): 58 to 65 s each on 4 vCPUs (AMD EPYC).", "PBEsol+U search for the lowest filling of the orbitals (76 atoms, 4 k-points, spin-polarised, light settings): 2.9 min on 4 vCPUs (AMD EPYC).", "HSE06 single point with band energies (76 atoms, 6 k-points, bands at 2 k-points, spin-polarised): 27 min on 32 vCPUs (AMD EPYC).", "HSE06 single point (76 atoms, 6 k-points, spin-polarised, cell with vacuum): 8.4 h on 32 vCPUs (AMD EPYC).", "Together these used 342 vCPU-hours.", "These runs were for 3 cuts of its faces together."]}}